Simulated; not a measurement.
{"formula": "Mo2Co3Ir3", "space_group": "Pm", "property": "magnetic moments under pressure", "method": {"name": "r²SCAN, from cells of slightly less and more volume with the shape and atoms relaxed, at 0 K", "program": "dft", "known_error": "In our tests of r²SCAN on three strongly magnetic metals, the net moment's fall with pressure was within 12% of the measured one in two of them, but three times too small in YFe₂, and in 29 crystals whose d ln m/d ln V was 1 or more, another meta-GGA found no magnetic order in half, and typically differed by a factor of two in the rest."}, "notes": ["The values leave out spin–orbit coupling.", "The remaining notes are on the crystal's structure and ground state.", "r²SCAN puts the magnetic metals Cr, Fe and Co too low in energy beside many of their compounds, so one that has been made can seem unstable, most of all where that element is among its competing phases.", "r²SCAN can give a metal moments that are too large, or that the real one lacks, and can choose the wrong order."], "values": {"log_moment_slope_with_log_volume": 2.36, "hydrostatic_bulk_modulus_GPa": 279}, "structure": {"cell": {"a": 5.317, "b": 4.269, "c": 5.334, "beta": 119.45}, "sites": [["Mo", "1a", 0, 0, 0], ["Mo", "1b", 0.3208, 0.5, 0.6617], ["Co", "1a", 0.4804, 0, 0.9888], ["Co", "1a", 0.9883, 0, 0.4945], ["Co", "1b", 0.3277, 0.5, 0.1524], ["Ir", "1a", 0.483, 0, 0.4821], ["Ir", "1b", 0.8195, 0.5, 0.16], ["Ir", "1b", 0.8372, 0.5, 0.66]], "relaxed_in": "r²SCAN", "starting_structure": "a calculated one from the Open Quantum Materials Database"}, "ground_state": {"method": "r²SCAN", "program": "dft", "energy_above_hull_meV_per_atom": 70, "magnetic_order": "antiferromagnetic"}, "notes_on_the_results": {"notes": ["With 2% less and more volume (steps of 0.02 in ln V), and the shape and atoms relaxed, in the same magnetic order, the pressure changes by +5.83 and −5.32 GPa, which is a bulk modulus of 279 GPa. Each 1% of volume changes a by 0.35%, b by 0.33% and c by 0.33%, and the angles too.", "The integral of the spin density's size, which is 0.69 μB per atom, changes by −4.94% when squeezed and by +4.50% when stretched, so d ln m/d ln V is 2.36."]}, "run_times": {"this_property": ["r²SCAN relaxation in a fixed cell, 7 runs (16 atoms, 420 k-points, spin-polarised): from 69 s (2 steps) to 96 s (3 steps) on 16 vCPUs (AMD EPYC), summing to 9.8 min."]}}